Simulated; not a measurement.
{"formula": "ZrVO4", "space_group": "C2/m", "property": "Bader charges", "method": {"name": "r²SCAN+U (U = 1 eV on V), with Bader's analysis of the density", "program": "our DFT code", "known_error": "In our tests on over 100 crystals, our DFT code's and VASP's mean charges of an element differed by 0.01 e in the median, and by about 0.3 e at most, in perchlorates, where our DFT code's match a calculation with all the electrons."}, "notes": ["Sites are numbered by element in the order of the structure's list, and are given only where an element's atoms differ by 0.05 e or more.", "A Bader charge is not an oxidation state: in a salt it's usually smaller, and in an alloy it also counts how the atoms share the space.", "Our own script averages the atoms' charges, and gives any maximum of the density on a bond between two like atoms of a non-metal or metalloid to those atoms.", "The remaining notes are on the crystal's structure and ground state.", "r²SCAN+U can choose the wrong magnetic order, or give one to a crystal that really has none.", "A U can give moments to a compound with one d electron that really has none, as it does the metal SrVO₃, and VO₂, whose ions really pair."], "caution": "The crystal's structure or ground state is in some doubt; see the notes after the results.", "values": {"mean_charges_e": {"Zr": 2.68, "V": 2.21, "O": -1.22}, "charges_of_unlike_sites_e": {"O1": -1.29, "O2": -1.05, "O3": -1.27, "O4": -1.28}, "mean_basin_volumes_Å3": {"Zr": 10.6, "V": 7.3, "O": 14.9}}, "structure": {"cell": {"a": 12.787, "b": 3.865, "c": 6.688, "beta": 107.46}, "sites": [["Zr", "4i", 0.1047, 0, 0.2123], ["V", "4i", 0.1951, 0, 0.7961], ["O", "4i", 0.0608, 0, 0.8799], ["O", "4i", 0.1284, 0, 0.5388], ["O", "4i", 0.2654, 0, 0.1387], ["O", "4i", 0.3448, 0, 0.7664]], "relaxed_in": "r²SCAN+U (U = 1 eV on V)", "starting_structure": "a calculated one from the Alexandria database"}, "ground_state": {"method": "r²SCAN+U", "program": "our DFT code", "energy_above_hull_meV_per_atom": 53, "magnetic_order": "antiferromagnetic", "kind_of_order_is_decided_in_this_method": false}, "notes_on_the_results": {"notes": ["The remaining notes are on the crystal's structure and ground state.", "Another structure of this formula, one from Alexandria in space group P2/c, lies 51 meV per atom below the crystal.", "The magnetic order is undecided, since the lowest states are too close to rank with confidence.", "The gap depends on the order: in r²SCAN+U and on the same k-points, another state, with a net moment of 1.0 μB per formula unit, has a gap that is 0.08 eV narrower."]}, "run_times": {"this_property": ["Our DFT code, r²SCAN+U single point with Bader charges (24 atoms, 120 k-points, spin-polarised): 28 s on 16 vCPUs (AMD EPYC)."]}}